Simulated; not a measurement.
{"formula": "Hf3Fe2Pd2As4", "space_group": "Pm", "property": "electric field gradients and quadrupole couplings", "method": {"name": "r²SCAN", "program": "dft", "known_error": "In our tests on 74 crystals, none a known magnet or with a U, 83 quadrupole couplings lay typically 10% from the measured ones, but small ones can be far off, and in four salts with nearly degenerate d orbitals Fe's Mössbauer splittings were mostly 1.6 to 3 times too large."}, "notes": ["The gradients are for atoms at rest. Vzz is the tensor's principal value of largest size. A coupling is the size of eQVzz/h, for the isotope's tabulated quadrupole moment Q (Stone, IAEA, INDC(NDS)-0833, 2021). A site's number counts its element's sites in the structure's order.", "Spin–orbit coupling is left out, which can move the gradients at and beside Hf. In our tests it moved some heavy elements' by next to nothing, and Bi's in Bi₂Se₃ by over half.", "The gradients are those of the magnetic state, whose order, uneven filling of the orbitals or slight distortion can give a site a gradient or an asymmetry that the structure's symmetry forbids. Where it makes a site's atoms differ, the largest is given. An NQR line leaves out the hyperfine field of that order, which would split it.", "The remaining notes are on the crystal's structure and ground state.", "r²SCAN puts the magnetic metals Cr, Fe and Co too low in energy beside many of their compounds, so one that has been made can seem unstable, most of all where that element is among its competing phases.", "r²SCAN can give a metal moments that are too large, or that the real one lacks, and can choose the wrong order."], "caution": "Some of these results are doubtful; see the notes after them.", "values": {"sites": {"Hf1": {"Vzz_1e21_V_per_m2": -8.6, "asymmetry": 0.19, "isotope": "177Hf", "quadrupole_coupling_size_MHz": 701, "highest_NQR_line_MHz": 150}, "Hf2": {"Vzz_1e21_V_per_m2": -11.8, "asymmetry": 0.2, "isotope": "177Hf", "quadrupole_coupling_size_MHz": 965, "highest_NQR_line_MHz": 206}, "Hf3": {"Vzz_1e21_V_per_m2": -11.2, "asymmetry": 0.99, "isotope": "177Hf", "quadrupole_coupling_size_MHz": 916, "highest_NQR_line_MHz": 176}, "Fe1": {"Vzz_1e21_V_per_m2": -1.97, "asymmetry": 0.35}, "Fe2": {"Vzz_1e21_V_per_m2": 2.58, "asymmetry": 0.6}, "Pd1": {"Vzz_1e21_V_per_m2": null}, "Pd2": {"Vzz_1e21_V_per_m2": null}, "As1": {"Vzz_1e21_V_per_m2": -3.13, "asymmetry": 0.5, "Vzz_axis": "along b", "isotope": "75As", "quadrupole_coupling_size_MHz": 23.5, "highest_NQR_line_MHz": 12.3}, "As2": {"Vzz_1e21_V_per_m2": -11.2, "asymmetry": 0.96, "Vzz_axis": "towards a neighbouring Hf", "isotope": "75As", "quadrupole_coupling_size_MHz": 84.5, "highest_NQR_line_MHz": 48.3}, "As3": {"Vzz_1e21_V_per_m2": 11.9, "asymmetry": 0.09, "Vzz_axis": "towards a neighbouring Pd", "isotope": "75As", "quadrupole_coupling_size_MHz": 89.3, "highest_NQR_line_MHz": 44.7}, "As4": {"Vzz_1e21_V_per_m2": 6.42, "asymmetry": 0.21, "Vzz_axis": "at 14° to its shortest bond (to Fe)", "isotope": "75As", "quadrupole_coupling_size_MHz": 48.3, "highest_NQR_line_MHz": 24.3}}}, "structure": {"cell": {"a": 6.562, "b": 3.822, "c": 7.572, "beta": 88.61}, "sites": [["Hf", "1a", 0, 0, 0], ["Hf", "1a", 0.494, 0, 0.8637], ["Hf", "1b", 0.5859, 0.5, 0.4977], ["Fe", "1a", 0.4369, 0, 0.22], ["Fe", "1b", 0.6545, 0.5, 0.1349], ["Pd", "1a", 0.9008, 0, 0.6182], ["Pd", "1b", 0.202, 0.5, 0.7435], ["As", "1a", 0.2936, 0, 0.5287], ["As", "1a", 0.8076, 0, 0.3027], ["As", "1b", 0.2744, 0.5, 0.082], ["As", "1b", 0.7853, 0.5, 0.8241]], "relaxed_in": "r²SCAN", "starting_structure": "a calculated one from the Open Quantum Materials Database"}, "ground_state": {"method": "r²SCAN", "program": "dft", "energy_above_hull_meV_per_atom": 40, "magnetic_order": "ferromagnetic"}, "notes_on_the_results": {"notes": ["In 10²¹ V/m², Vzz comes out as −2.76 (asymmetry 0.57) at Pd1 and +2.15 (asymmetry 0.02) at Pd2. That isn't given as a value, since it's what is left of large parts that cancel, on which our codes have disagreed.", "By Löwdin's projections, As2's p orbital along the axis of Vzz holds 1.35 electrons, and the two across it 1.25 each on average; As3's p orbital along the axis of Vzz holds 1.20 electrons, and the two across it 1.32 each on average; As4's p orbital along the axis of Vzz holds 1.28 electrons, and the two across it 1.30 each on average. These counts move charge from anions to cations, so they compare only between sites with like neighbours, and to about 0.03 electron. In our tests an imbalance of under 0.2 electron followed the gradient poorly.", "At Hf1, Hf2, Hf3, Fe1 and Fe2, a coarser mesh of k-points may change the gradient by up to a quarter, or by 0.04 × 10²¹ V/m² where it is small.", "Where the asymmetry is near 1, Vzz's sign and axis say little."]}, "run_times": {"this_property": ["r²SCAN single point with electric field gradients, 2 runs (11 atoms, spin-polarised): 2.9 min (1,008 k-points) and 3.2 min (480 k-points) on 16 vCPUs.", "r²SCAN single point (11 atoms, 480 k-points, spin-polarised): 2.7 min on 16 vCPUs (AMD EPYC).", "Together these used 2.4 vCPU-hours."]}}